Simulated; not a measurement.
{"formula": "WOCl4", "space_group": "I4", "property": "refractive index and optical absorption", "method": {"name": "r²SCAN+rVV10 by independent particles, moved to HSE06's gap, without excitons, local fields, phonons or spin–orbit coupling", "program": "dft", "known_error": "In our tests on 54 crystals with direct gaps over 1.2 eV, it missed the refractive index measured below the gap by 3% on average, while Abbe numbers were about a quarter too high, and absorption near the edge was often only half the measured."}, "notes": ["Local fields would lower the index and the absorption most for light polarised perpendicular to its chains. If p, d or f levels of W form a band edge, spin–orbit coupling mixes them, which can shrink the spread between polarisations.", "The onsets share the error of HSE06's gap. In our tests on 25 oxides of early transition metals to which it gave 2 to 4 eV, HSE06 missed the measured gap, mostly an edge of absorption, by 0.4 eV on average, and was usually too wide.", "The remaining notes are on the crystal's structure and ground state.", "The gap of a halide in r²SCAN+rVV10 is typically 25 to 35% too narrow, by our tests."], "caution": "Some of these results are doubtful; see the notes after them.", "structure": {"cell": {"a": 8.429, "c": 3.901}, "sites": [["W", "2a", 0, 0, 0], ["O", "2a", 0, 0, 0.4438], ["Cl", "8c", 0.0705, 0.7396, 0.9256]], "relaxed_in": "r²SCAN+rVV10", "starting_structure": "a measured one from the Crystallography Open Database"}, "values": {"refractive_index_at_long_wavelengths": 2.22, "electronic_permittivity": 4.93, "refractive_index_at_589_nm": 2.42, "refractive_index_at_589_nm_by_polarisation": {"across c": 2.56, "along c": 2.12}, "birefringence_at_long_wavelengths": 0.284, "birefringence_at_589_nm": 0.436, "abbe_number": 6.3, "onset_of_direct_absorption_at_1_per_μm_eV": 3.0, "onset_above_band_gap_eV": 0.09, "onset_of_direct_absorption_at_10_per_μm_eV": 3.03, "direct_absorption_at_589_nm_per_μm": 0, "efficiency_of_an_ideal_solar_cell_0.5_μm_thick_by_direct_absorption_percent": 4.5}, "ground_state": {"method": "r²SCAN+rVV10", "program": "dft", "energy_above_hull_meV_per_atom": 0, "magnetic_order": "none"}, "notes_on_the_results": {"notes": ["Every transition is moved up by 0.75 eV, which makes the least direct gap 3.00 eV, as in HSE06. The band gap in HSE06 is 2.90 eV, and without phonons nothing is absorbed between the two.", "The transition across r²SCAN+rVV10's least direct gap, at Γ, is allowed: its Kane energy 2|p|²/m is 1.78 eV, as a mean over polarisations (2.7 across c and 0.00 along c). That is summed over the 2 transitions within about 0.03 eV of the lowest.", "Some polarisation reaches 1 per μm at 3.00 eV, and at 3.18 eV all of them do, a spread of 0.18 eV. By axis, it is first reached at 3.00 eV across c and 3.18 eV along c.", "Up to 10 eV, the mean ε₂, smoothed, has peaks of 8.8 at 3.5 eV, 5.0 at 4.0 eV, 3.9 at 6.9 eV and 5.8 at 8.7 eV.", "Sunlight (AM1.5G) offers 2.4 mA/cm² above the band gap of 2.90 eV, of which a film 500 nm thick on a mirror, with no reflection at its front, absorbs 1.9 by direct transitions. With only the radiative loss of a perfect absorber with that gap, a film's efficiency would be 4.5%.", "Spin–orbit coupling, which is left out, narrows the least direct gap by 0.11 eV, and may move the onsets by as much.", "The remaining notes are on the crystal's structure and ground state.", "Learned potentials relaxed some other structures of this formula and put them higher, and DFT didn't calculate them, so one may still be lower."]}, "run_times": {"this_property": ["HSE06 single point with band energies (6 atoms, 81 k-points, bands at 5 k-points): 12 s on 16 vCPUs (AMD EPYC).", "r²SCAN+rVV10 single point with independent-particle optics, 2 runs (6 atoms, 160 k-points): 18 s (1 k-point for the optics, 16 empty bands) and 2.1 min (32 empty bands) on 4 vCPUs (AMD EPYC).", "Together these used 13 vCPU-minutes."]}}